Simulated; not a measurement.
{"material": "monolayer arsenene on ZrC(100)", "family": "contacts to monolayer semiconductors", "design": {"channel": "arsenene", "contact": "ZrC", "face": null}, "system": "monolayer arsenene on ZrC(100)", "channel": "arsenene", "contact": "ZrC", "contact_structure": "rock salt", "contact_face": "(100)", "method": "One unstrained sheet on a slab of the contact, relaxed in r²SCAN+rVV10 by our DFT code, with 0.1 eV of Gaussian smearing, from a structure that the learned potential PET-MAD had chosen and relaxed. The free sheet's HSE06 band edges, with spin–orbit shifts from r²SCAN in VASP, are placed by the electrostatic potential at the sheet's innermost atoms. The values are the cells' weighted mean.", "check_against_measurements": {"summary": "Against published spectra of 18 monolayers on clean conductors (such as those of Bruix et al.), hole barriers were 0.20 eV off (root mean square, and 0.64 at worst), and the change from one channel to another 0.13 eV off, while three monolayer transistors' electron barriers (Xing et al. and Liu et al.) were 0.16 to 0.63 eV under the calculated ones. The change from one contact to another is much less sure: in those spectra it was 0.23 eV off, no better than predicting no change (0.20), and in devices, mostly of thicker flakes that were calculated as one sheet, it was 0.34 eV off against 0.42, a gain that rests on one laboratory's series, with only 5 of 14 large calculated changes measured at half their size or more. One more measured contact gave no result, as its relaxation didn't settle. A later comparison, with one spectrum each of MoSSe, WSSe, PtTe₂, phosphorene, arsenene and PbI₂ (such as that of Sakano et al.), was worse: their hole barriers were 0.38 eV off (0.73 for phosphorene), and a change of channel 0.41 eV, against 0.73 for predicting none. Beyond those, only the dichalcogenides of Mo and W, PtSe₂, InSe and GaSe were compared. The other properties, the metallic compounds and most of the other contacts weren't.", "properties": {"electron barrier": {"bar": "missed, with an error of 0.23 eV in a change of contact in spectra, against 0.20 for predicting no change, though it met the bar in devices and, over all the spectra, for a change of channel", "least_change_taken_as_resolved": "0.45 eV"}, "hole barrier": {"bar": "missed, with an error of 0.23 eV in a change of contact in spectra, against 0.20 for predicting no change, though it met the bar in devices and, over all the spectra, for a change of channel", "least_change_taken_as_resolved": "0.45 eV"}}, "failed": {"a barrier's change between two contacts, against spectra": "an error in a change of 0.23 eV, against a bar of 0.40 and 0.20 for predicting no change, though it beat that against devices"}}, "limits": "This is an ideal, clean and static contact to an undoped sheet, unlike a metal that is evaporated straight onto one. The free sheet's edges are moved rigidly, which leaves out the contact's screening of the gap and the mixing of their states. Barriers read from transistors can be far lower. Only pure Fe, Co and Ni have spin, and no charge density wave is looked for, though a contact's free top layer can relax into one. The sheet can shift one thin slab's work function by up to about 0.3 eV.", "caution": "Some of these results are doubtful; see the notes after them.", "definitions": "The electron barrier is the sheet's conduction edge less the Fermi level, and the hole barrier the Fermi level less its valence edge. The spacing is between the two facing planes of atoms. The work of separation parts the two without letting either relax.", "free_sheet": {"structure": "buckled honeycomb", "lattice_A": [3.559, 3.559], "ionisation_energy_eV": 5.683, "electron_affinity_eV": 3.578}, "values": {"electron_barrier_eV": 0.606, "hole_barrier_eV": 1.499, "work_function_of_slab_underside_eV": 4.036, "vacuum_level_change_on_adding_sheet_eV": 0.184, "rigid_work_of_separation_J_per_m2": 0.565, "spacing_between_outer_planes_A": 3.052}, "cells": [{"contact_thickness": "4 planes", "contact_strains": [0.0307, -0.0375], "area_A2": 131.66, "weight": 0.5, "values": {"electron_barrier_eV": 0.55, "hole_barrier_eV": 1.555, "work_function_of_slab_underside_eV": 3.976, "vacuum_level_change_on_adding_sheet_eV": 0.187, "rigid_work_of_separation_J_per_m2": 0.57, "spacing_between_outer_planes_A": 3.046}, "largest_force_eV_per_A": 0.014, "structure_from_learned_potential": {"cell_A": [[-10.678, 0.0, 0.0], [3.559, -12.33, 0.0], [0.0, 0.0, 25.881]], "symbols": ["As", "As", "As", "As", "As", "As", "As", "As", "As", "As", "As", "As", "As", "As", "As", "As", "As", "As", "As", "As", "As", "As", "As", "As", "Zr", "Zr", "Zr", "Zr", "Zr", "Zr", "Zr", "Zr", "Zr", "Zr", "Zr", "Zr", "C", "C", "C", "C", "C", "C", "C", "C", "C", "C", "C", "C", "Zr", "Zr", "Zr", "Zr", "Zr", "Zr", "Zr", "Zr", "Zr", "Zr", "Zr", "Zr", "C", "C", "C", "C", "C", "C", "C", "C", "C", "C", "C", "C", "Zr", "Zr", "Zr", "Zr", "Zr", "Zr", "Zr", "Zr", "Zr", "Zr", "Zr", "Zr", "C", "C", "C", "C", "C", "C", "C", "C", "C", "C", "C", "C", "Zr", "Zr", "Zr", "Zr", "Zr", "Zr", "Zr", "Zr", "Zr", "Zr", "Zr", "Zr", "C", "C", "C", "C", "C", "C", "C", "C", "C", "C", "C", "C"], "positions_A": [[-9.967, -17.493, 17.208], [-8.205, -16.739, 18.772], [-11.865, -14.535, 17.352], [-10.211, -13.508, 18.881], [-13.822, -11.538, 16.946], [-12.022, -10.403, 18.183], [-6.405, -17.616, 17.252], [-4.599, -16.7, 18.655], [-8.388, -14.594, 17.533], [-6.536, -13.543, 18.785], [-10.161, -11.693, 17.158], [-8.396, -10.52, 18.425], [-11.859, -8.266, 16.898], [-10.048, -7.483, 18.382], [-2.863, -17.606, 17.125], [-1.142, -16.65, 18.631], [-4.866, -14.649, 17.316], [-3.074, -13.449, 18.537], [-6.665, -11.688, 17.131], [-4.875, -10.448, 18.304], [-8.289, -8.504, 16.974], [-6.519, -7.425, 18.327], [-4.756, -8.392, 16.947], [-2.982, -7.364, 18.328], [-6.522, -2.062, 13.972], [-3.256, -1.027, 13.994], [0.008, 0.01, 14.014], [-5.646, -5.144, 14.009], [-2.381, -4.119, 14.006], [0.892, -3.075, 13.992], [-4.745, -8.224, 14.005], [-1.48, -7.202, 14.003], [1.772, -6.158, 13.98], [-3.844, -11.309, 14.008], [-0.584, -10.278, 13.962], [2.667, -9.238, 14.007], [-5.923, -10.267, 14.021], [-2.67, -9.269, 14.004], [0.597, -8.214, 13.994], [-8.592, -1.021, 13.993], [-1.756, -12.342, 13.999], [1.504, -11.284, 13.994], [-7.723, -4.104, 14.001], [-4.448, -3.096, 14.0], [-1.183, -2.049, 14.009], [-6.828, -7.181, 14.009], [-3.568, -6.183, 14.015], [-0.316, -5.139, 13.998], [-8.602, -1.028, 11.691], [-1.78, -12.33, 11.691], [1.483, -11.303, 11.691], [-7.712, -4.11, 11.691], [-4.449, -3.082, 11.691], [-1.186, -2.055, 11.691], [-6.822, -7.193, 11.691], [-3.559, -6.165, 11.691], [-0.297, -5.138, 11.691], [-5.932, -10.275, 11.691], [-2.67, -9.248, 11.691], [0.593, -8.22, 11.691], [2.67, -9.248, 11.726], [-4.746, -8.22, 11.726], [-1.483, -7.193, 11.726], [3.559, -12.33, 11.726], [-3.856, -11.303, 11.726], [-0.593, -10.275, 11.726], [0.89, -3.082, 11.726], [-6.526, -2.055, 11.726], [-3.263, -1.028, 11.726], [1.78, -6.165, 11.726], [-5.636, -5.138, 11.726], [-2.373, -4.11, 11.726], [3.559, -12.33, 9.37], [-3.856, -11.303, 9.37], [-0.593, -10.275, 9.37], [0.89, -3.082, 9.37], [-6.526, -2.055, 9.37], [-3.263, -1.028, 9.37], [1.78, -6.165, 9.37], [-5.636, -5.138, 9.37], [-2.373, -4.11, 9.37], [2.67, -9.248, 9.37], [-4.746, -8.22, 9.37], [-1.483, -7.193, 9.37], [0.593, -8.22, 9.332], [-6.822, -7.193, 9.332], [-3.559, -6.165, 9.332], [1.483, -11.303, 9.332], [-5.932, -10.275, 9.332], [-2.67, -9.248, 9.332], [-1.186, -2.055, 9.332], [-8.602, -1.028, 9.332], [-1.78, -12.33, 9.332], [-0.297, -5.138, 9.332], [-7.712, -4.11, 9.332], [-4.449, -3.082, 9.332], [1.483, -11.303, 7.07], [-5.932, -10.275, 7.07], [-2.67, -9.248, 7.07], [-1.186, -2.055, 7.07], [-8.602, -1.028, 7.07], [-1.78, -12.33, 7.07], [-0.297, -5.138, 7.07], [-7.712, -4.11, 7.07], [-4.449, -3.082, 7.07], [0.593, -8.22, 7.07], [-6.822, -7.193, 7.07], [-3.559, -6.165, 7.07], [-1.483, -7.193, 7.0], [1.78, -6.165, 7.0], [-5.636, -5.138, 7.0], [-0.593, -10.275, 7.0], [2.67, -9.248, 7.0], [-4.746, -8.22, 7.0], [-3.263, -1.028, 7.0], [0.0, 0.0, 7.0], [-3.856, -11.303, 7.0], [-2.373, -4.11, 7.0], [0.89, -3.082, 7.0], [-6.526, -2.055, 7.0]]}, "structure_after_dft": {"cell_A": [[-10.678, 0.0, 0.0], [3.559, -12.33, 0.0], [0.0, 0.0, 25.881]], "symbols": ["As", "As", "As", "As", "As", "As", "As", "As", "As", "As", "As", "As", "As", "As", "As", "As", "As", "As", "As", "As", "As", "As", "As", "As", "Zr", "Zr", "Zr", "Zr", "Zr", "Zr", "Zr", "Zr", "Zr", "Zr", "Zr", "Zr", "C", "C", "C", "C", "C", "C", "C", "C", "C", "C", "C", "C", "Zr", "Zr", "Zr", "Zr", "Zr", "Zr", "Zr", "Zr", "Zr", "Zr", "Zr", "Zr", "C", "C", "C", "C", "C", "C", "C", "C", "C", "C", "C", "C", "Zr", "Zr", "Zr", "Zr", "Zr", "Zr", "Zr", "Zr", "Zr", "Zr", "Zr", "Zr", "C", "C", "C", "C", "C", "C", "C", "C", "C", "C", "C", "C", "Zr", "Zr", "Zr", "Zr", "Zr", "Zr", "Zr", "Zr", "Zr", "Zr", "Zr", "Zr", "C", "C", "C", "C", "C", "C", "C", "C", "C", "C", "C", "C"], "positions_A": [[-9.956, -17.537, 17.11], [-8.166, -16.772, 18.651], [-11.781, -14.572, 17.234], [-10.159, -13.538, 18.794], [-13.792, -11.534, 16.874], [-11.964, -10.425, 18.098], [-6.37, -17.656, 17.152], [-4.573, -16.708, 18.558], [-8.331, -14.612, 17.455], [-6.473, -13.56, 18.68], [-10.094, -11.717, 17.071], [-8.363, -10.542, 18.387], [-11.855, -8.29, 16.825], [-10.036, -7.508, 18.312], [-2.838, -17.638, 17.063], [-1.106, -16.664, 18.545], [-4.844, -14.684, 17.176], [-3.031, -13.502, 18.378], [-6.616, -11.669, 17.069], [-4.832, -10.466, 18.289], [-8.26, -8.525, 16.94], [-6.511, -7.432, 18.316], [-4.754, -8.407, 16.933], [-2.958, -7.378, 18.29], [-6.525, -2.061, 13.993], [-3.262, -1.026, 14.024], [0.014, 0.017, 14.035], [-5.655, -5.145, 14.035], [-2.381, -4.126, 14.03], [0.894, -3.07, 14.014], [-4.747, -8.225, 14.023], [-1.478, -7.207, 14.019], [1.766, -6.151, 14.01], [-3.84, -11.308, 14.02], [-0.586, -10.277, 13.988], [2.663, -9.231, 14.03], [-5.924, -10.27, 14.051], [-2.668, -9.269, 14.037], [0.593, -8.213, 14.026], [-8.591, -1.022, 14.04], [-1.754, -12.342, 14.032], [1.498, -11.28, 14.038], [-7.727, -4.101, 14.033], [-4.458, -3.097, 14.041], [-1.182, -2.05, 14.055], [-6.834, -7.179, 14.043], [-3.573, -6.184, 14.049], [-0.32, -5.137, 14.038], [-8.602, -1.028, 11.714], [-1.78, -12.33, 11.714], [1.483, -11.303, 11.714], [-7.712, -4.11, 11.714], [-4.449, -3.082, 11.714], [-1.186, -2.055, 11.714], [-6.822, -7.193, 11.714], [-3.559, -6.165, 11.714], [-0.297, -5.138, 11.714], [-5.932, -10.275, 11.714], [-2.67, -9.248, 11.714], [0.593, -8.22, 11.714], [2.67, -9.248, 11.733], [-4.746, -8.22, 11.733], [-1.483, -7.193, 11.733], [3.559, -12.33, 11.733], [-3.856, -11.303, 11.733], [-0.593, -10.275, 11.733], [0.89, -3.082, 11.733], [-6.526, -2.055, 11.733], [-3.263, -1.028, 11.733], [1.78, -6.165, 11.733], [-5.636, -5.138, 11.733], [-2.373, -4.11, 11.733], [3.559, -12.33, 9.384], [-3.856, -11.303, 9.384], [-0.593, -10.275, 9.384], [0.89, -3.082, 9.384], [-6.526, -2.055, 9.384], [-3.263, -1.028, 9.384], [1.78, -6.165, 9.384], [-5.636, -5.138, 9.384], [-2.373, -4.11, 9.384], [2.67, -9.248, 9.384], [-4.746, -8.22, 9.384], [-1.483, -7.193, 9.384], [0.593, -8.22, 9.353], [-6.822, -7.193, 9.353], [-3.559, -6.165, 9.353], [1.483, -11.303, 9.353], [-5.932, -10.275, 9.353], [-2.67, -9.248, 9.353], [-1.186, -2.055, 9.353], [-8.602, -1.028, 9.353], [-1.78, -12.33, 9.353], [-0.297, -5.138, 9.353], [-7.712, -4.11, 9.353], [-4.449, -3.082, 9.353], [1.483, -11.303, 7.095], [-5.932, -10.275, 7.095], [-2.67, -9.248, 7.095], [-1.186, -2.055, 7.095], [-8.602, -1.028, 7.095], [-1.78, -12.33, 7.095], [-0.297, -5.138, 7.095], [-7.712, -4.11, 7.095], [-4.449, -3.082, 7.095], [0.593, -8.22, 7.095], [-6.822, -7.193, 7.095], [-3.559, -6.165, 7.095], [-1.483, -7.193, 7.037], [1.78, -6.165, 7.037], [-5.636, -5.138, 7.037], [-0.593, -10.275, 7.037], [2.67, -9.248, 7.037], [-4.746, -8.22, 7.037], [-3.263, -1.028, 7.037], [0.0, 0.0, 7.037], [-3.856, -11.303, 7.037], [-2.373, -4.11, 7.037], [0.89, -3.082, 7.037], [-6.526, -2.055, 7.037]]}}, {"contact_thickness": "5 planes", "contact_strains": [0.0307, -0.0375], "area_A2": 131.66, "weight": 0.5, "values": {"electron_barrier_eV": 0.662, "hole_barrier_eV": 1.443, "work_function_of_slab_underside_eV": 4.096, "vacuum_level_change_on_adding_sheet_eV": 0.18, "rigid_work_of_separation_J_per_m2": 0.561, "spacing_between_outer_planes_A": 3.058}, "largest_force_eV_per_A": 0.013, "structure_from_learned_potential": {"cell_A": [[-10.678, 0.0, 0.0], [3.559, -12.33, 0.0], [0.0, 0.0, 28.25]], "symbols": ["As", "As", "As", "As", "As", "As", "As", "As", "As", "As", "As", "As", "As", "As", "As", "As", "As", "As", "As", "As", "As", "As", "As", "As", "Zr", "Zr", "Zr", "Zr", "Zr", "Zr", "Zr", "Zr", "Zr", "Zr", "Zr", "Zr", "C", "C", "C", "C", "C", "C", "C", "C", "C", "C", "C", "C", "Zr", "Zr", "Zr", "Zr", "Zr", "Zr", "Zr", "Zr", "Zr", "Zr", "Zr", "Zr", "C", "C", "C", "C", "C", "C", "C", "C", "C", "C", "C", "C", "Zr", "Zr", "Zr", "Zr", "Zr", "Zr", "Zr", "Zr", "Zr", "Zr", "Zr", "Zr", "C", "C", "C", "C", "C", "C", "C", "C", "C", "C", "C", "C", "Zr", "Zr", "Zr", "Zr", "Zr", "Zr", "Zr", "Zr", "Zr", "Zr", "Zr", "Zr", "C", "C", "C", "C", "C", "C", "C", "C", "C", "C", "C", "C", "Zr", "Zr", "Zr", "Zr", "Zr", "Zr", "Zr", "Zr", "Zr", "Zr", "Zr", "Zr", "C", "C", "C", "C", "C", "C", "C", "C", "C", "C", "C", "C"], "positions_A": [[-12.746, -11.41, 19.711], [-11.096, -10.391, 21.25], [-14.702, -8.425, 19.322], [-12.908, -7.28, 20.561], [-16.313, -5.283, 19.31], [-14.54, -4.239, 20.68], [-9.266, -11.467, 19.901], [-7.414, -10.43, 21.166], [-11.042, -8.564, 19.541], [-9.273, -7.398, 20.809], [-12.74, -5.155, 19.26], [-10.93, -4.366, 20.741], [-14.406, -2.043, 19.553], [-12.65, -1.292, 21.124], [-5.744, -11.531, 19.69], [-3.95, -10.335, 20.913], [-7.544, -8.572, 19.514], [-5.751, -7.331, 20.68], [-9.169, -5.394, 19.341], [-7.398, -4.31, 20.686], [-10.845, -2.169, 19.609], [-9.037, -1.262, 21.015], [-7.304, -2.165, 19.477], [-5.58, -1.202, 20.975], [-6.536, -2.06, 16.371], [-3.271, -1.037, 16.37], [0.0, 0.008, 16.354], [-5.636, -5.141, 16.367], [-2.37, -4.119, 16.366], [0.882, -3.074, 16.343], [-4.735, -8.226, 16.372], [-1.474, -7.196, 16.326], [1.777, -6.155, 16.369], [-3.854, -11.309, 16.335], [-0.588, -10.276, 16.356], [2.677, -9.237, 16.376], [-5.922, -10.267, 16.362], [-2.646, -9.259, 16.369], [0.616, -8.203, 16.361], [-8.615, -1.019, 16.371], [-1.78, -12.343, 16.368], [1.486, -11.298, 16.38], [-7.719, -4.096, 16.379], [-4.458, -3.1, 16.385], [-1.207, -2.058, 16.365], [-6.812, -7.183, 16.39], [-3.558, -6.186, 16.374], [-0.293, -5.133, 16.364], [-8.602, -1.028, 14.053], [-1.78, -12.33, 14.053], [1.483, -11.303, 14.053], [-7.712, -4.11, 14.053], [-4.449, -3.082, 14.053], [-1.186, -2.055, 14.053], [-6.822, -7.193, 14.053], [-3.559, -6.165, 14.053], [-0.297, -5.138, 14.053], [-5.932, -10.275, 14.053], [-2.67, -9.248, 14.053], [0.593, -8.22, 14.053], [2.67, -9.248, 14.09], [-4.746, -8.22, 14.09], [-1.483, -7.193, 14.09], [3.559, -12.33, 14.09], [-3.856, -11.303, 14.09], [-0.593, -10.275, 14.09], [0.89, -3.082, 14.09], [-6.526, -2.055, 14.09], [-3.263, -1.028, 14.09], [1.78, -6.165, 14.09], [-5.636, -5.138, 14.09], [-2.373, -4.11, 14.09], [3.559, -12.33, 11.709], [-3.856, -11.303, 11.709], [-0.593, -10.275, 11.709], [0.89, -3.082, 11.709], [-6.526, -2.055, 11.709], [-3.263, -1.028, 11.709], [1.78, -6.165, 11.709], [-5.636, -5.138, 11.709], [-2.373, -4.11, 11.709], [2.67, -9.248, 11.709], [-4.746, -8.22, 11.709], [-1.483, -7.193, 11.709], [0.593, -8.22, 11.705], [-6.822, -7.193, 11.705], [-3.559, -6.165, 11.705], [1.483, -11.303, 11.705], [-5.932, -10.275, 11.705], [-2.67, -9.248, 11.705], [-1.186, -2.055, 11.705], [-8.602, -1.028, 11.705], [-1.78, -12.33, 11.705], [-0.297, -5.138, 11.705], [-7.712, -4.11, 11.705], [-4.449, -3.082, 11.705], [1.483, -11.303, 9.377], [-5.932, -10.275, 9.377], [-2.67, -9.248, 9.377], [-1.186, -2.055, 9.377], [-8.602, -1.028, 9.377], [-1.78, -12.33, 9.377], [-0.297, -5.138, 9.377], [-7.712, -4.11, 9.377], [-4.449, -3.082, 9.377], [0.593, -8.22, 9.377], [-6.822, -7.193, 9.377], [-3.559, -6.165, 9.377], [-1.483, -7.193, 9.341], [1.78, -6.165, 9.341], [-5.636, -5.138, 9.341], [-0.593, -10.275, 9.341], [2.67, -9.248, 9.341], [-4.746, -8.22, 9.341], [-3.263, -1.028, 9.341], [0.0, 0.0, 9.341], [-3.856, -11.303, 9.341], [-2.373, -4.11, 9.341], [0.89, -3.082, 9.341], [-6.526, -2.055, 9.341], [-0.593, -10.275, 7.078], [2.67, -9.248, 7.078], [-4.746, -8.22, 7.078], [-3.263, -1.028, 7.078], [3.559, -12.33, 7.078], [-3.856, -11.303, 7.078], [-2.373, -4.11, 7.078], [0.89, -3.082, 7.078], [-6.526, -2.055, 7.078], [-1.483, -7.193, 7.078], [1.78, -6.165, 7.078], [-5.636, -5.138, 7.078], [-3.559, -6.165, 7.0], [-0.297, -5.138, 7.0], [-7.712, -4.11, 7.0], [-2.67, -9.248, 7.0], [0.593, -8.22, 7.0], [-6.822, -7.193, 7.0], [-1.78, -12.33, 7.0], [1.483, -11.303, 7.0], [-5.932, -10.275, 7.0], [-4.449, -3.082, 7.0], [-1.186, -2.055, 7.0], [-8.602, -1.028, 7.0]]}, "structure_after_dft": {"cell_A": [[-10.678, 0.0, 0.0], [3.559, -12.33, 0.0], [0.0, 0.0, 28.25]], "symbols": ["As", "As", "As", "As", "As", "As", "As", "As", "As", "As", "As", "As", "As", "As", "As", "As", "As", "As", "As", "As", "As", "As", "As", "As", "Zr", "Zr", "Zr", "Zr", "Zr", "Zr", "Zr", "Zr", "Zr", "Zr", "Zr", "Zr", "C", "C", "C", "C", "C", "C", "C", "C", "C", "C", "C", "C", "Zr", "Zr", "Zr", "Zr", "Zr", "Zr", "Zr", "Zr", "Zr", "Zr", "Zr", "Zr", "C", "C", "C", "C", "C", "C", "C", "C", "C", "C", "C", "C", "Zr", "Zr", "Zr", "Zr", "Zr", "Zr", "Zr", "Zr", "Zr", "Zr", "Zr", "Zr", "C", "C", "C", "C", "C", "C", "C", "C", "C", "C", "C", "C", "Zr", "Zr", "Zr", "Zr", "Zr", "Zr", "Zr", "Zr", "Zr", "Zr", "Zr", "Zr", "C", "C", "C", "C", "C", "C", "C", "C", "C", "C", "C", "C", "Zr", "Zr", "Zr", "Zr", "Zr", "Zr", "Zr", "Zr", "Zr", "Zr", "Zr", "Zr", "C", "C", "C", "C", "C", "C", "C", "C", "C", "C", "C", "C"], "positions_A": [[-12.659, -11.454, 19.602], [-11.035, -10.422, 21.161], [-14.673, -8.424, 19.243], [-12.851, -7.307, 20.47], [-16.314, -5.296, 19.291], [-14.52, -4.261, 20.647], [-9.204, -11.491, 19.824], [-7.349, -10.444, 21.057], [-10.976, -8.594, 19.448], [-9.242, -7.419, 20.759], [-12.74, -5.181, 19.185], [-10.919, -4.389, 20.662], [-14.398, -2.09, 19.467], [-12.612, -1.325, 21.013], [-5.714, -11.563, 19.555], [-3.901, -10.385, 20.758], [-7.498, -8.557, 19.44], [-5.713, -7.351, 20.654], [-9.142, -5.413, 19.296], [-7.393, -4.318, 20.672], [-10.814, -2.201, 19.512], [-9.013, -1.268, 20.923], [-7.28, -2.192, 19.422], [-5.547, -1.221, 20.904], [-6.545, -2.061, 16.386], [-3.271, -1.043, 16.383], [0.004, 0.011, 16.364], [-5.636, -5.142, 16.376], [-2.367, -4.124, 16.37], [0.877, -3.069, 16.358], [-4.728, -8.224, 16.374], [-1.475, -7.195, 16.339], [1.774, -6.148, 16.381], [-3.856, -11.308, 16.344], [-0.593, -10.275, 16.374], [2.683, -9.231, 16.387], [-5.923, -10.27, 16.394], [-2.645, -9.259, 16.388], [0.608, -8.2, 16.393], [-8.617, -1.018, 16.389], [-1.79, -12.343, 16.397], [1.486, -11.299, 16.41], [-7.721, -4.095, 16.398], [-4.462, -3.1, 16.404], [-1.209, -2.056, 16.392], [-6.813, -7.187, 16.407], [-3.556, -6.186, 16.392], [-0.295, -5.131, 16.382], [-8.602, -1.028, 14.065], [-1.78, -12.33, 14.065], [1.483, -11.303, 14.065], [-7.712, -4.11, 14.065], [-4.449, -3.082, 14.065], [-1.186, -2.055, 14.065], [-6.822, -7.193, 14.065], [-3.559, -6.165, 14.065], [-0.297, -5.138, 14.065], [-5.932, -10.275, 14.065], [-2.67, -9.248, 14.065], [0.593, -8.22, 14.065], [2.67, -9.248, 14.093], [-4.746, -8.22, 14.093], [-1.483, -7.193, 14.093], [3.559, -12.33, 14.093], [-3.856, -11.303, 14.093], [-0.593, -10.275, 14.093], [0.89, -3.082, 14.093], [-6.526, -2.055, 14.093], [-3.263, -1.028, 14.093], [1.78, -6.165, 14.093], [-5.636, -5.138, 14.093], [-2.373, -4.11, 14.093], [3.559, -12.33, 11.723], [-3.856, -11.303, 11.723], [-0.593, -10.275, 11.723], [0.89, -3.082, 11.723], [-6.526, -2.055, 11.723], [-3.263, -1.028, 11.723], [1.78, -6.165, 11.723], [-5.636, -5.138, 11.723], [-2.373, -4.11, 11.723], [2.67, -9.248, 11.723], [-4.746, -8.22, 11.723], [-1.483, -7.193, 11.723], [0.593, -8.22, 11.715], [-6.822, -7.193, 11.715], [-3.559, -6.165, 11.715], [1.483, -11.303, 11.715], [-5.932, -10.275, 11.715], [-2.67, -9.248, 11.715], [-1.186, -2.055, 11.715], [-8.602, -1.028, 11.715], [-1.78, -12.33, 11.715], [-0.297, -5.138, 11.715], [-7.712, -4.11, 11.715], [-4.449, -3.082, 11.715], [1.483, -11.303, 9.381], [-5.932, -10.275, 9.381], [-2.67, -9.248, 9.381], [-1.186, -2.055, 9.381], [-8.602, -1.028, 9.381], [-1.78, -12.33, 9.381], [-0.297, -5.138, 9.381], [-7.712, -4.11, 9.381], [-4.449, -3.082, 9.381], [0.593, -8.22, 9.381], [-6.822, -7.193, 9.381], [-3.559, -6.165, 9.381], [-1.483, -7.193, 9.344], [1.78, -6.165, 9.344], [-5.636, -5.138, 9.344], [-0.593, -10.275, 9.344], [2.67, -9.248, 9.344], [-4.746, -8.22, 9.344], [-3.263, -1.028, 9.344], [0.0, 0.0, 9.344], [-3.856, -11.303, 9.344], [-2.373, -4.11, 9.344], [0.89, -3.082, 9.344], [-6.526, -2.055, 9.344], [-0.593, -10.275, 7.092], [2.67, -9.248, 7.092], [-4.746, -8.22, 7.092], [-3.263, -1.028, 7.092], [3.559, -12.33, 7.092], [-3.856, -11.303, 7.092], [-2.373, -4.11, 7.092], [0.89, -3.082, 7.092], [-6.526, -2.055, 7.092], [-1.483, -7.193, 7.092], [1.78, -6.165, 7.092], [-5.636, -5.138, 7.092], [-3.559, -6.165, 7.029], [-0.297, -5.138, 7.029], [-7.712, -4.11, 7.029], [-2.67, -9.248, 7.029], [0.593, -8.22, 7.029], [-6.822, -7.193, 7.029], [-1.78, -12.33, 7.029], [1.483, -11.303, 7.029], [-5.932, -10.275, 7.029], [-4.449, -3.082, 7.029], [-1.186, -2.055, 7.029], [-8.602, -1.028, 7.029]]}}], "notes_on_the_results": {"notes": ["in the first cell, the atoms of the sheet's lowest plane lie from 2.80 to 3.43 Å over the contact's top plane, and the barriers are means over places that differ by up to 0.22 eV", "in the second cell, the atoms of the sheet's lowest plane lie from 2.80 to 3.44 Å over the contact's top plane, and the barriers are means over places that differ by up to 0.22 eV", "some of the sheet's atoms lie about a bond's length from the contact's, so mixed states may lie in its gap"]}, "run_times": ["starting structure from the learned potential PET-MAD, 2 runs (120 to 144 atoms): 65 to 102 s each on 16 vCPUs (AMD EPYC, Intel Xeon).", "r²SCAN+rVV10 relaxation in our DFT code, 2 runs (120 to 144 atoms): 320 to 492 s each on 60 vCPUs (AMD EPYC, Intel Xeon).", "r²SCAN+rVV10 single point in our DFT code, 2 runs (120 to 144 atoms): 184 to 230 s each on 60 vCPUs (Intel Xeon).", "r²SCAN+rVV10 single points on the whole and its two parts in our DFT code, 2 runs (120 to 144 atoms): 176 to 327 s each on 60 vCPUs (AMD EPYC, Intel Xeon)."]}